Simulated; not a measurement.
{"formula": "ScAsO4", "space_group": "I4_1/amd", "property": "point defect", "of": {"defect": "interstitial O"}, "method": {"name": "r²SCAN supercell at one k-point, searched from several starting structures in PBEsol, relaxed in VASP, given its energies by single points in our DFT code, corrected for its size, and set against HSE06's band edges", "program": "VASP 6.6.1 for the supercells' structures, with our DFT code for their energies, our DFT code for the band edges and the permittivity, and pydefect 0.10.1 for the correction", "known_error": "This sort of defect wasn't checked systematically, but donors' levels deeper than 0.1 eV were 0.4 eV from measured ones on average, and anion vacancies' 0.6 eV; formation energies were 0.5 eV off for Schottky and Frenkel pairs, nearly all in halides, and a like calculation of neutral oxygen vacancies was 0.8 eV off. All those tests but the oxygen vacancies' had VASP's energies for the supercells, and not our DFT code's. The cells weren't relaxed again in our DFT code, which would usually change the energies only slightly. A capture's relaxation and emission peak are more sensitive to that."}, "notes": ["Charges from +4 to −2 were calculated, in a supercell of 72 atoms whose images lie 9.5 Å apart. There, at one mean-value k-point, away from Γ, VASP relaxed 24 defect structures with PBEsol, and then, with r²SCAN, the best at each charge that the defect held. A relaxation stops, often at its first step in the second functional, once it is predicted to gain under 4 meV more in the first or 8 meV in the second, and that gain is counted. One that runs out of steps may have up to 50 meV left. The size correction (after Kumagai and Oba) uses a static permittivity of 11.9 to 14.4 by axis.", "The remaining notes are on the crystal's structure and ground state.", "The gap in r²SCAN is typically 20 to 30% too narrow, by our tests."], "caution": "Some of these results are doubtful; see the notes after them.", "values": {"host_band_gap_eV": 6.0, "stable_charges": [3, 2, 1, 0, -2], "further_charges_may_be_stable": true, "transition_levels": [{"charges": "+3/+2", "above_valence_band_eV": 0.11, "below_conduction_band_eV": 5.89}, {"charges": "+2/+1", "above_valence_band_eV": 1.45, "below_conduction_band_eV": 4.55}, {"charges": "+1/0", "above_valence_band_eV": 1.59, "below_conduction_band_eV": 4.41}, {"charges": "0/-2", "above_valence_band_eV": 2.92, "below_conduction_band_eV": 3.08}], "formation_energy_with_fermi_level_at_valence_band_top_eV": {"+4": null, "+3": null, "+2": 0.61, "+1": 2.06, "0": 3.65, "-1": 6.61, "-2": 9.48}, "formation_energy_with_fermi_level_in_mid_gap_eV": 3.48, "growth_for_these_energies": {"favours_the_defect": "most", "chemical_potentials_from_elements_at_0_K_eV": {"O": -1.1}, "in_equilibrium_with": ["O₂ gas at 1000 K and 1 bar"]}, "opposite_growth": {"chemical_potentials_from_elements_at_0_K_eV": {"O": -2.02}, "in_equilibrium_with": ["solid Sc₂O₃ from the Materials Project", "solid Sc₃As₅O₁₂ (structure by analogy)"], "adds_to_formation_energy_eV": 0.92}, "unpaired_electrons": {"+3": 1, "+2": 2, "+1": 1, "0": 0, "-2": 0}, "capture_of_a_carrier": {"charge_before": 0, "captures": "electron", "zero_phonon_line_eV": 3.04, "relaxation_energy_eV": null, "mean_phonon_energy_meV": null, "huang_rhys_factor": null, "classical_barrier_to_nonradiative_capture_eV": null, "emission_peak_if_radiative_eV": null, "emission_width_at_300_K_eV": null}}, "structure": {"origin_choice": 2, "cell": {"a": 6.725, "c": 6.119}, "sites": [["Sc", "4a", 0, 0.75, 0.125], ["As", "4b", 0, 0.25, 0.375], ["O", "16h", 0, 0.0631, 0.1918]], "relaxed_in": "r²SCAN", "starting_structure": "a calculated one from the Materials Project"}, "ground_state": {"method": "r²SCAN", "program": "our DFT code", "energy_above_hull_meV_per_atom": 0, "magnetic_order": "none"}, "notes_on_the_results": {"notes": ["Aligned by the mean electrostatic potential, HSE06's valence-band top lies 0.81 eV below r²SCAN's, and its conduction-band bottom 0.51 eV above r²SCAN's, whose gap is 4.69 eV with the supercell's settings. Unless it is said below, a deep level stays put while those edges move, so its depth changes by that edge's shift.", "The formation energies and levels are from single points in our DFT code with r²SCAN, at the same k-point, on the structures that VASP relaxed: the perfect cell's and the defect's at charges of +4, +3, +2, +1, 0, −1 and −2. The elements' energies are our DFT code's too, as the chemical potentials are. The structures, the spins, the orbitals that decide which states count and the relaxation that follows a capture are VASP's. So are r²SCAN's own gap and band edges above, and the energy by which the perfect crystal traps a carrier, which therefore compares only roughly with the energies here.", "The level (0/−2) takes more than one electron at once, but there the charge −1 lies 0.04 eV higher, so near that a negative U isn't shown.", "At a charge of −2, it has 2 As at 1.85 to 1.92 Å and 1 Sc at 2.27 Å, and 2 O atoms have moved 0.7 to 0.8 Å away from it. At a charge of 0, it has 1 O at 1.55 Å and 1 As at 1.79 Å, and one O atom has moved 0.7 Å away from it. At a charge of +1, with one unpaired electron and 56% of the atoms' spin on one O, it has 1 O at 1.38 Å. At a charge of +2, with two unpaired electrons and 85% of the atoms' spin on two O, it has 1 O at 1.25 Å, and one As atom has moved 1.0 Å away from it. At a charge of +3, with one unpaired electron and 75% of the atoms' spin on two O, it has 2 O at 1.33 to 1.43 Å, and one As atom has moved 1.3 Å away from it.", "At a charge of +4 it or the atoms near it can rearrange, but the best such structure that was found didn't come out stable: it has 2 O at 1.29 to 1.42 Å, and one As atom has moved 1.3 Å away from it.", "From its element at 0 K, whatever else that would form, it costs 1.10 eV less.", "At a charge of 0 the defect can capture an electron from the conduction-band bottom, which frees 3.04 eV. The energy that the atoms then give to phonons is uncertain, since before they move the captured carrier may lie partly in a band, so it isn't given, and nor is what follows from it. Any error in HSE06's gap passes into these energies. This capture is at the level (0/−1), 2.96 eV above the valence-band top and 3.04 eV below the conduction-band bottom. That isn't among the levels above, since the state at a charge of −1 misses being stable by 0.04 eV where it comes nearest. In that state, with one unpaired electron and 86% of the atoms' spin on two O, it has 1 As at 1.76 Å, 1 O at 2.03 Å and 1 Sc at 2.17 Å, and one O atom has moved 0.9 Å away from it. The electron is taken from its band's edge, though by this method it first traps itself in this crystal, by 0.73 eV, which would lower the zero-phonon line by as much.", "That near the valence-band top, and at so high a charge, (+3/+2) may not lie in the gap at all, given the error of the correction for the cell's size.", "O₂ is taken as no richer than at 1000 K and 1 bar, and all else is at 0 K. With the Fermi level less than 1.26 eV below the conduction-band bottom its energy is below zero, so it would form until it had pushed the Fermi level back.", "The size correction reaches 2.4 eV, so the energy at a charge of +4 is less sure. The level (+3/+2) lies inside r²SCAN's own valence band, and would leave the gap if it moved with that edge to HSE06's. By this method, the last hole at a charge of +3 is bound hardly more deeply, if at all, than one that traps itself in the perfect crystal, which gains 0.54 eV with its self-interaction avoided. So it may belong or pass to the host, and that charge may not be stable. The charge +1 is stable by only 0.07 eV, which is within this method's error, so it may not be stable at all. Each charge's spin was chosen at a k-point that splits degenerate levels, and in PBEsol unless another came close there, so a higher one may be the true one. Only its likeliest places were calculated, so a lower one may have been missed. Only the nearest neighbours are listed, so longer bonds may be left out. HSE06 often makes so wide a gap too narrow, by a few tenths of an eV or, in the widest, by over 2 eV, so levels may lie further from one edge or both than is given, and one just inside the true gap may be missed. The edges' error also passes into the formation energies of charged states, and of those with a shallow or localised carrier.", "At one or more charges, the potentials at the distant atoms, on which the correction for the supercell's size is aligned, disagree among themselves. So that correction is unusually uncertain there, and the values that it's likeliest to spoil aren't given."]}, "run_times": {"this_property": ["Our DFT code, r²SCAN single point, 9 runs: from 9 s (12 atoms, 4×4×4 k-mesh) to 46 s (73 atoms, 1 k-point, spin-polarised, charged cell) on 4 vCPUs (Intel Xeon), summing to 4.4 min.", "Our DFT code, HSE06 single point with band energies (12 atoms, 32 k-points, bands at 1 k-point): 15 s on 16 vCPUs (AMD EPYC).", "Our DFT code, r²SCAN single point with band energies (12 atoms, 5×5×5 k-mesh, bands at 4 k-points): 7 s on 4 vCPUs (AMD EPYC).", "Our DFT code, r²SCAN DFPT Γ-point phonons, permittivity and Born charges with their ground state (12 atoms, 4×4×4 k-mesh, further k-points of its own for the field's response): 42 s on 4 vCPUs (Intel Xeon 6975P-C).", "pydefect, finite-size charge corrections, 28 runs: 2 to 3 s each on 4 vCPUs, summing to 61 s.", "Its runs, timed or not, include those on the perfect crystal, and any on an element, but not those behind its hull of competing phases."]}}